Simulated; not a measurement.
{"formula": "CsSrAsS4", "space_group": "P2_1/m", "property": "orbital make-up of the electronic states", "method": {"name": "r²SCAN+rVV10, with Löwdin's projections of the states", "program": "our DFT code", "known_error": "In our tests on 61 crystals, our DFT code and VASP agreed within 0.05 eV on a centre and 1 point on a share nine times in ten, but another choice of orbitals often changes a share by 10 to 60% of itself, and typically moves a centre by 0.1 eV, or by 0.3 for an early metal's d and 0.7 for a metal's p."}, "notes": ["Our DFT code projects the states on free atoms' orbitals, made orthogonal by Löwdin's method, and our own script averages over energy, so counts and shares are approximate.", "A shell's centre is the mean energy of the middle 80% of its filled states, over all its element's atoms, and its marks are the means around their 10% and 90% points. Its count includes its share of the bonds, so a formally empty shell has one too.", "Energies are from the valence-band top, and states are counted down to −17 eV. A shell may have gaps between its marks, so its centre is a mean and needn't be a level. Weight in a distant band can pull a mark far out, and the centre too.", "The shares of the highest filled and the lowest empty state are means over any states that are degenerate with them. Those within 0.3 eV can differ, since a flatter band nearby can outweigh that state.", "The rest of the states lies in shells that aren't named, such as most elements' outer s, or in no orbital, as between the atoms. Most metals' empty p shells aren't projected on, so their neighbours' counts and shares take in part of that weight.", "The empty d shell of Sr is projected on for the shares, and not for the counts.", "The empty d shell of Cs isn't projected on, so the other atoms' shares take in part of that weight.", "The d shell of Sr is wide enough to take in part of the neighbours' states, so its weight in the filled states can be too high.", "These states are calculated without spin–orbit coupling, which would split Cs 5p.", "The remaining notes are on the crystal's structure and ground state.", "The gap in r²SCAN+rVV10 is typically 20 to 30% too narrow, by our tests."], "structure": {"cell": {"a": 6.689, "b": 6.866, "c": 9.415, "beta": 108.91}, "sites": [["Cs", "2e", 0.2138, 0.25, 0.4286], ["Sr", "2e", 0.2679, 0.25, 0.9546], ["As", "2e", 0.6951, 0.25, 0.816], ["S", "2e", 0.8814, 0.25, 0.0529], ["S", "2e", 0.8909, 0.25, 0.6736], ["S", "4f", 0.5115, 0.4981, 0.2242]], "relaxed_in": "r²SCAN+rVV10", "starting_structure": "a calculated one from the Alexandria database"}, "values": {"filled_shells": {"Cs 5p": {"electrons_per_atom": 6.0, "centre_eV": -7.25, "lower_mark_eV": -7.5, "upper_mark_eV": -7.0}, "As 4s": {"electrons_per_atom": 1.4, "centre_eV": -12.67, "lower_mark_eV": -15.2, "upper_mark_eV": -7.8}, "As 4p": {"electrons_per_atom": 2.8, "centre_eV": null, "lower_mark_eV": null, "upper_mark_eV": -3.8}, "S 3p": {"electrons_per_atom": 4.9, "centre_eV": -1.56, "lower_mark_eV": -4.7, "upper_mark_eV": -0.3}}, "shares_within_0.3_eV_of_the_valence_band_top_percent": {"S 3p": 95, "Sr 4d": 2, "the rest": 2}, "shares_within_0.3_eV_of_the_conduction_band_bottom_percent": {"S 3p": 55, "As 4s": 28, "Sr 4d": 6, "the rest": 11}, "shares_of_the_highest_filled_state_percent": {"S 3p": 96, "Sr 4d": 2, "the rest": 2}, "shares_of_the_lowest_empty_state_percent": {"S 3p": 54, "As 4s": 29, "Sr 4d": 7, "the rest": 10}}, "ground_state": {"method": "r²SCAN+rVV10", "program": "our DFT code", "energy_above_hull_meV_per_atom": 0, "magnetic_order": "none"}, "notes_on_the_results": {"notes": ["Part of As 4p lies far down, among the s bands, which pull its lower mark down to −12.0 eV, and can pull its centre too, which comes out at −6.56 eV, so neither is given as a value.", "The highest energy at which Cs 5p holds most of the states is −6.99 eV, and the next band begins 2.45 eV above that."]}, "run_times": {"this_property": ["Our DFT code, r²SCAN+rVV10 single point with density of states, 2 runs (14 atoms, 48 k-points, 504-point k-mesh for the density of states): 62 to 96 s each on 16 vCPUs (Intel Xeon).", "Of these, the runs added for the analysis of the shells (methods run: r²SCAN+rVV10) used 17 vCPU-minutes.", "Of these, the runs added for the analysis of the band edges (methods run: r²SCAN+rVV10) used 26 vCPU-minutes.", "A calculation may also rest on runs that weren't added for it."]}}